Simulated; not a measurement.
{"material": "amorphous SiO₂/largely crystalline HfO₂ with an oxide layer of 75% Al and 25% La", "family": "dipole layers between amorphous silica and largely crystalline hafnia", "design": {"dopant": "Al", "codopant": "La", "share": 25}, "added_cations_1e14_per_cm2": {"Al": 5.44, "La": 1.81}, "method": "Learned potentials made this structure. NEP89 quenched the two films, and PET-MAD relaxed them, and then, with every mass set to 25 u, melted the middle of the stack at 5000 K, held it at 3200 K for 4.5 ps, cooled it to 1400 K in 9 ps and then to 100 K, and relaxed it. r²SCAN at 500 eV (PAW, Γ point, dipole correction) then relaxed it for up to 12 steps, towards 0.12 eV/Å. Atoms tagged 0 stayed where the potentials put them, and those tagged 2 moved as one body. The undoped stacks' and crystalline oxides' values were calculated beforehand in the DFT code, with the same PAW files. A threshold shift is the vacuum step of a blank, which is the same stack with a layer of HfO₂, less this stack's.", "check_against_measurements": "This method missed its check: for six elements, differences between mean shifts were 0.32 V off, where 0.25 was allowed and predicting no change gives 0.44. That supports a large change's direction, and not its size. The other quantities are unchecked. Measured with Al alone, in other stacks: +40 mV for each 10¹⁴/cm² (Suarez-Segovia et al., IEEE Electron Device Letters), and +0.12 V for 0.56 nm of its oxide (Zheng et al., IEEE Transactions on Electron Devices, 2022).", "limits": "There is no silicon channel, gate metal or fixed charge, and the layer was put at the interface by hand. The potentials have no explicit long-range electrostatics. PET-MAD's energies favour large dipoles more than r²SCAN's do, so it probably exaggerates differences between layers. The slab's free faces can set its gap. The melt's height is fixed by an assumed volume for each oxide, which the added thickness mostly repeats.", "note": "This is one small glass. Its step scatters from glass to glass by 0.6 to 1.2 V, depending on the layer, so only the mean of many is a prediction. A state's shares are as the DFT code divides it among the atoms, and another division would give other shares.", "zero_of_the_shifts": "The blank only adds HfO₂ to HfO₂, which should shift nothing, yet its vacuum step lies 0.26 ± 0.05 V from that of the stack with no layer, for an unknown cause. So the zero of these shifts is unsure by about that much, and those from the blank were mostly more negative than the measured ones. This layer's mean shift is negative from the blank and positive from the stack with no layer, so the calculation doesn't show which way it moves a threshold.", "threshold_shift_of_all_cells_V": {"mean": -0.22, "standard_error": 0.081, "cells": 126, "mean_from_the_stack_with_no_layer": 0.052}, "r2SCAN": {"vacuum_step_hafnia_less_silica_eV": -0.776, "slab_gap_eV": 4.122, "highest_filled_state_shares": {"Si": 0.0, "O": 0.95, "Hf": 0.05, "Al": 0.0, "La": 0.0}, "lowest_empty_state_shares": {"Si": 0.01, "O": 0.44, "Hf": 0.42, "Al": 0.02, "La": 0.11}, "threshold_shift_V": -0.697, "largest_force_left_eV_per_angstrom": 0.103, "dopants": {"Al": {"effective_coordination_number": 4.08, "oxygen_bond_angstrom": 1.789, "share_of_its_oxygens_on_Si": 0.22, "share_of_its_oxygens_on_Hf": 0.56}, "La": {"effective_coordination_number": 5.98, "oxygen_bond_angstrom": 2.464, "share_of_its_oxygens_on_Si": 0.36, "share_of_its_oxygens_on_Hf": 0.55}}, "Si_O_Si_bridges": 45, "oxygens_on_one_Si": 6, "O_O_bonds": 0}, "structure_from_the_learned_potentials": {"cell_angstrom": [10.5, 10.5, 29.0], "elements": "Si Si O O O O O Si O O Si O O O Si O O O Si O O Si Si O O O O Si O O O O Si O Si O Si O Si O O O O O Si O Si Si Si O O Si Si O O O O O O Si O O O O O Si O Si Si O Si O O O O Hf O Hf Hf Hf O O O O O O Hf Hf Hf O O O Hf Hf Hf O O O O O Hf O O O O Hf Hf O O Hf O Hf O O O Hf Hf O O O Hf Hf O O Hf O Hf Hf O Hf O Hf O O O O O O O O O O O O Al Al Al O O O La Al La O Al O O O O O O Al O O", "tags": "00011101010000001100100100011011000111101101111110000000010110110001011022212212211211211212211211212222111122221212121212111122212211111111222211111111111111111111", "positions_angstrom": [[7.484, 8.54, 6.338], [7.099, 0.85, 6.327], [1.597, 6.34, 5.996], [6.528, 0.032, 12.443], [3.743, 2.879, 13.181], [8.933, 8.951, 11.743], [4.735, 9.194, 9.005], [3.021, 8.292, 12.008], [6.748, 2.186, 5.46], [8.587, 0.907, 11.159], [2.865, 2.581, 6.463], [6.34, 3.605, 7.571], [8.898, 7.745, 6.385], [1.711, 3.65, 6.026], [1.023, 4.974, 6.637], [5.766, 0.5, 7.226], [4.447, 7.992, 12.718], [7.968, 4.679, 12.191], [5.43, 6.338, 6.102], [4.28, 2.982, 5.823], [6.561, 2.52, 11.41], [6.027, 9.98, 8.477], [9.657, 0.68, 8.157], [9.879, 2.976, 11.631], [5.428, 6.012, 7.717], [2.886, 7.628, 7.953], [1.308, 4.886, 8.239], [3.892, 3.998, 12.028], [1.112, 6.181, 10.604], [9.919, 5.189, 6.446], [6.484, 0.371, 9.755], [0.016, 5.225, 12.86], [6.574, 5.019, 8.354], [10.076, 2.051, 8.951], [5.82, 3.424, 6.03], [1.438, 3.247, 10.172], [6.982, 0.971, 11.166], [2.648, 4.978, 12.388], [1.337, 5.906, 12.175], [6.456, 7.503, 5.672], [2.784, 1.173, 10.595], [9.748, 4.612, 9.669], [7.07, 8.876, 7.886], [1.833, 7.377, 12.681], [6.647, 4.162, 11.417], [6.584, 4.757, 9.924], [9.358, 4.025, 12.758], [1.839, 0.573, 11.824], [9.514, 10.108, 10.818], [3.097, 2.569, 8.062], [2.08, 8.963, 5.866], [1.762, 10.338, 6.697], [2.645, 7.499, 6.348], [8.332, 1.097, 7.346], [2.472, 10.2, 8.141], [7.482, 9.965, 5.526], [10.321, 6.966, 8.396], [2.806, 8.424, 10.393], [4.007, 6.961, 5.659], [0.389, 5.716, 9.276], [2.776, 9.852, 12.446], [2.395, 1.121, 5.942], [9.435, 9.963, 9.2], [3.918, 3.479, 10.477], [0.201, 0.15, 7.026], [9.241, 6.435, 7.275], [7.943, 5.784, 7.966], [10.337, 3.153, 10.094], [3.154, 8.936, 8.874], [0.554, 10.442, 11.121], [2.82, 2.567, 9.699], [5.884, 4.93, 5.374], [5.563, 4.213, 21.61], [5.565, 7.714, 21.603], [8.091, 0.72, 21.804], [10.183, 4.243, 16.235], [8.088, 7.718, 21.801], [4.306, 0.713, 23.187], [8.084, 2.481, 18.255], [9.556, 4.216, 23.199], [2.836, 7.71, 21.794], [3.949, 9.103, 19.832], [4.032, 5.619, 19.535], [0.316, 0.726, 21.606], [4.108, 4.066, 15.786], [1.513, 5.956, 20.0], [4.308, 4.211, 23.192], [7.946, 1.618, 15.16], [3.072, 9.769, 18.212], [5.596, 2.465, 23.567], [1.617, 0.69, 17.809], [0.312, 4.214, 21.616], [9.557, 7.717, 23.188], [6.308, 9.389, 17.042], [2.318, 4.304, 19.136], [3.157, 2.459, 23.622], [1.341, 9.534, 19.858], [8.642, 0.046, 14.269], [0.348, 9.468, 23.55], [3.924, 6.794, 15.28], [1.725, 9.464, 22.083], [0.314, 7.712, 21.605], [2.84, 0.716, 21.796], [3.158, 9.461, 23.608], [4.438, 8.252, 17.485], [0.587, 0.931, 19.52], [5.632, 4.271, 19.25], [2.625, 9.528, 15.755], [8.407, 5.972, 23.62], [9.56, 0.717, 23.19], [5.567, 0.724, 21.608], [1.721, 2.464, 22.096], [1.949, 7.94, 17.741], [5.596, 9.464, 23.554], [3.977, 3.208, 18.516], [6.973, 5.966, 22.092], [4.737, 2.247, 16.798], [8.088, 4.217, 21.813], [6.787, 5.94, 19.889], [3.158, 5.966, 23.618], [4.994, 7.474, 19.476], [6.975, 9.468, 22.091], [1.597, 2.591, 19.953], [7.454, 0.625, 16.971], [7.832, 6.454, 18.13], [9.167, 5.824, 15.552], [4.305, 7.711, 23.182], [1.72, 5.961, 22.095], [8.409, 9.467, 23.619], [0.738, 7.622, 19.371], [0.347, 5.968, 23.566], [6.972, 2.467, 22.098], [6.689, 8.356, 18.805], [9.264, 1.167, 19.124], [5.958, 1.783, 15.071], [7.312, 7.916, 13.717], [9.405, 2.336, 16.499], [6.938, 2.782, 19.895], [8.675, 4.481, 17.957], [5.807, 5.721, 17.589], [8.409, 2.466, 23.626], [5.596, 5.965, 23.559], [0.348, 2.463, 23.569], [2.837, 4.212, 21.81], [5.418, 7.567, 14.155], [7.825, 6.81, 15.022], [5.025, 5.544, 15.986], [5.531, 9.127, 15.152], [6.234, 6.029, 14.808], [7.562, 7.76, 16.517], [1.027, 0.825, 15.424], [3.095, 7.93, 16.282], [4.457, 0.32, 13.937], [1.124, 4.545, 17.624], [2.902, 3.289, 14.709], [6.356, 3.194, 17.441], [1.208, 3.48, 15.113], [3.204, 1.697, 15.496], [9.474, 7.328, 18.736], [1.517, 1.316, 13.198], [5.335, 4.726, 12.191], [7.892, 9.433, 13.069], [4.714, 0.35, 17.548], [8.981, 3.245, 14.14]]}, "structure_after_r2SCAN": {"cell_angstrom": [10.5, 10.5, 29.0], "elements": "Si Si O O O O O Si O O Si O O O Si O O O Si O O Si Si O O O O Si O O O O Si O Si O Si O Si O O O O O Si O Si Si Si O O Si Si O O O O O O Si O O O O O Si O Si Si O Si O O O O Hf O Hf Hf Hf O O O O O O Hf Hf Hf O O O Hf Hf Hf O O O O O Hf O O O O Hf Hf O O Hf O Hf O O O Hf Hf O O O Hf Hf O O Hf O Hf Hf O Hf O Hf O O O O O O O O O O O O Al Al Al O O O La Al La O Al O O O O O O Al O O", "tags": "00011101010000001100100100011011000111101101111110000000010110110001011022212212211211211212211211212222111122221212121212111122212211111111222211111111111111111111", "positions_angstrom": [[7.484, 8.54, 6.338], [7.099, 0.85, 6.327], [1.597, 6.34, 5.996], [6.586, 0.136, 12.393], [3.807, 2.969, 13.093], [9.094, 9.089, 11.789], [4.735, 9.194, 9.005], [3.05, 8.366, 11.979], [6.748, 2.186, 5.46], [8.619, 0.989, 11.065], [2.865, 2.581, 6.463], [6.34, 3.605, 7.571], [8.898, 7.745, 6.385], [1.711, 3.65, 6.026], [1.023, 4.974, 6.637], [5.766, 0.5, 7.226], [4.504, 8.072, 12.604], [8.014, 4.788, 12.119], [5.43, 6.338, 6.102], [4.28, 2.982, 5.823], [6.604, 2.603, 11.354], [6.027, 9.98, 8.477], [9.657, 0.68, 8.157], [9.902, 3.027, 11.636], [5.428, 6.012, 7.717], [2.886, 7.628, 7.953], [1.308, 4.886, 8.239], [3.938, 4.106, 11.967], [1.176, 6.217, 10.561], [9.919, 5.189, 6.446], [6.483, 0.407, 9.728], [0.051, 5.334, 12.792], [6.574, 5.019, 8.354], [10.076, 2.051, 8.951], [5.82, 3.424, 6.03], [1.458, 3.224, 10.178], [7.014, 1.052, 11.107], [2.701, 5.079, 12.373], [1.385, 5.996, 12.139], [6.456, 7.503, 5.672], [2.938, 1.232, 10.569], [9.776, 4.619, 9.675], [7.07, 8.876, 7.886], [1.859, 7.462, 12.663], [6.682, 4.242, 11.4], [6.579, 4.816, 9.913], [9.398, 4.145, 12.696], [1.919, 0.667, 11.751], [9.59, 10.208, 10.788], [3.097, 2.569, 8.062], [2.08, 8.963, 5.866], [1.762, 10.338, 6.697], [2.645, 7.499, 6.348], [8.332, 1.097, 7.346], [2.472, 10.2, 8.141], [7.482, 9.965, 5.526], [10.321, 6.966, 8.396], [2.778, 8.458, 10.378], [4.007, 6.961, 5.659], [0.403, 5.728, 9.274], [2.787, 9.92, 12.396], [2.395, 1.121, 5.942], [9.451, 9.956, 9.189], [3.929, 3.621, 10.408], [0.201, 0.15, 7.026], [9.241, 6.435, 7.275], [7.943, 5.784, 7.966], [10.358, 3.154, 10.092], [3.154, 8.936, 8.874], [0.626, 10.632, 10.987], [2.867, 2.624, 9.686], [5.884, 4.93, 5.374], [5.699, 4.501, 21.404], [5.701, 8.002, 21.397], [8.226, 1.008, 21.598], [10.281, 4.457, 16.103], [8.224, 8.006, 21.595], [4.442, 1.001, 22.981], [8.21, 2.719, 18.116], [9.692, 4.504, 22.993], [2.972, 7.998, 21.588], [4.086, 9.377, 19.648], [4.162, 5.894, 19.343], [0.452, 1.014, 21.399], [4.2, 4.272, 15.628], [1.644, 6.243, 19.793], [4.444, 4.499, 22.986], [8.001, 1.815, 15.076], [3.197, 10.01, 18.036], [5.732, 2.753, 23.361], [1.73, 0.917, 17.616], [0.448, 4.502, 21.41], [9.692, 8.005, 22.982], [6.431, 9.597, 16.879], [2.446, 4.582, 18.96], [3.293, 2.747, 23.415], [1.489, 9.806, 19.662], [8.719, 0.242, 14.209], [0.484, 9.756, 23.344], [4.052, 6.993, 15.158], [1.861, 9.752, 21.876], [0.45, 8.0, 21.399], [2.976, 1.005, 21.59], [3.294, 9.749, 23.402], [4.565, 8.478, 17.327], [0.723, 1.201, 19.335], [5.757, 4.527, 19.076], [2.778, 9.742, 15.551], [8.543, 6.26, 23.414], [9.696, 1.006, 22.984], [5.703, 1.012, 21.402], [1.856, 2.752, 21.889], [2.07, 8.183, 17.552], [5.732, 9.753, 23.348], [4.111, 3.466, 18.361], [7.108, 6.254, 21.886], [4.842, 2.476, 16.661], [8.224, 4.505, 21.607], [6.919, 6.206, 19.702], [3.294, 6.254, 23.412], [5.125, 7.736, 19.308], [7.111, 9.756, 21.885], [1.728, 2.862, 19.745], [7.572, 0.835, 16.869], [7.974, 6.69, 17.954], [9.294, 6.04, 15.399], [4.441, 7.999, 22.976], [1.856, 6.249, 21.889], [8.545, 9.755, 23.413], [0.854, 7.901, 19.186], [0.483, 6.256, 23.36], [7.108, 2.756, 21.891], [6.824, 8.604, 18.63], [9.398, 1.409, 18.976], [6.027, 1.952, 14.945], [7.391, 8.07, 13.579], [9.529, 2.539, 16.382], [7.067, 3.045, 19.726], [8.819, 4.712, 17.805], [5.955, 5.933, 17.415], [8.544, 2.754, 23.42], [5.732, 6.253, 23.353], [0.484, 2.751, 23.363], [2.973, 4.501, 21.604], [5.532, 7.728, 14.019], [7.932, 6.981, 14.868], [5.14, 5.731, 15.838], [5.648, 9.296, 15.0], [6.351, 6.188, 14.666], [7.688, 7.972, 16.341], [1.054, 1.026, 15.314], [3.228, 8.156, 16.122], [4.448, 0.468, 13.895], [1.267, 4.784, 17.437], [2.972, 3.474, 14.6], [6.495, 3.408, 17.259], [1.275, 3.663, 14.96], [3.264, 1.915, 15.424], [9.603, 7.599, 18.536], [1.608, 1.444, 13.101], [5.378, 4.823, 12.163], [7.973, 9.612, 13.033], [4.84, 0.57, 17.363], [9.014, 3.429, 14.095]]}, "run_times": ["melt and quench of 2 cells with the learned potential PET-MAD, 64 runs (164 atoms): 3,128 to 5,920 s each on 4 vCPUs (AMD EPYC).", "r²SCAN relaxation, 128 runs (164 atoms): 128 to 1,549 s each on 16 vCPUs (AMD EPYC, Intel Xeon).", "HSE06 single point, 4 runs (164 atoms): 584 to 747 s each on 16 vCPUs (Intel Xeon)."]}